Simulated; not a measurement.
{"formula": "BaBiSbO6", "space_group": "P-31c", "property": "point defect", "of": {"defect": "Bi on Ba's site"}, "method": {"name": "r²SCAN supercell at one k-point, searched from several starting structures in PBEsol, relaxed in VASP, given its energies by single points in our DFT code, corrected for its size, and set against HSE06's band edges", "program": "VASP 6.6.1 for the supercells' structures, with our DFT code for their energies, our DFT code for the band edges and the permittivity, and pydefect 0.10.1 for the correction", "known_error": "This sort of defect wasn't checked systematically, but donors' levels deeper than 0.1 eV were 0.4 eV from measured ones on average, and anion vacancies' 0.6 eV; formation energies were 0.5 eV off for Schottky and Frenkel pairs, nearly all in halides, and a like calculation of neutral oxygen vacancies was 0.8 eV off. All those tests but the oxygen vacancies' had VASP's energies for the supercells, and not our DFT code's. The cells weren't relaxed again in our DFT code, which would usually change the energies only slightly."}, "notes": ["Charges from +3 to +1 were calculated, in a supercell of 54 atoms whose images lie 9.5 Å apart. There, at one mean-value k-point, away from Γ, VASP relaxed ten defect structures with PBEsol, and then, with r²SCAN, the best at each charge that the defect held. A relaxation stops, often at its first step in the second functional, once it is predicted to gain under 4 meV more in the first or 8 meV in the second, and that gain is counted. One that runs out of steps may have up to 50 meV left. The size correction (after Kumagai and Oba) uses a static permittivity of 8.1 to 11.6 by axis.", "Only the nearest neighbours are listed, so longer bonds may be left out. In such a compound of Bi, HSE06's gap may be too wide as well as too narrow, and the levels' depths err with it. The edges' error also passes into the formation energies of charged states, and of those with a shallow or localised carrier.", "The remaining notes are on the crystal's structure and ground state.", "The gap in r²SCAN is typically 20 to 30% too narrow, by our tests."], "caution": "Some of these results are doubtful; see the notes after them.", "structure": {"cell": {"a": 5.469, "c": 11.574}, "sites": [["Ba", "2b", 0, 0, 0], ["Bi", "2c", "1/3", "2/3", 0.25], ["Sb", "2d", "2/3", "1/3", 0.25], ["O", "12i", 0.0149, 0.39, 0.6507]], "relaxed_in": "r²SCAN", "starting_structure": "a calculated one from the Alexandria database"}, "values": {"host_band_gap_eV": 3.36, "stable_charges": [1, 0], "further_charges_may_be_stable": true, "transition_levels": [{"charges": "+1/0", "above_valence_band_eV": null, "below_conduction_band_eV": null}], "formation_energy_with_fermi_level_at_valence_band_top_eV": {"+1": -0.63, "0": null}, "formation_energy_with_fermi_level_in_mid_gap_eV": 1.05, "growth_for_these_energies": {"chemical_potentials_from_elements_at_0_K_eV": {"Bi": -3.02, "Ba": -6.51}, "in_equilibrium_with": ["solid BaBi₂O₆ (structure by analogy)", "solid Bi₄O₇ from the Materials Project", "solid Ba₂Bi₂O₇ (structure by analogy)"]}}, "ground_state": {"method": "r²SCAN", "program": "our DFT code", "energy_above_hull_meV_per_atom": 3, "magnetic_order": "none"}, "notes_on_the_results": {"notes": ["Aligned by the mean electrostatic potential, HSE06's valence-band top lies 0.77 eV below r²SCAN's, and its conduction-band bottom 0.26 eV above r²SCAN's, whose gap is 2.32 eV with the supercell's settings. These values leave out spin–orbit coupling, which widens the ground state's gap by 0.03 eV. Unless it is said below, a deep level stays put while those edges move, so its depth changes by that edge's shift.", "The formation energies and levels are from single points in our DFT code with r²SCAN, at the same k-point, on the structures that VASP relaxed: the perfect cell's and the defect's at a charge of +1. The elements' energies are our DFT code's too, as the chemical potentials are. The structures, the spins, the orbitals that decide which states count, the trapped electron's binding and the band masses are VASP's. So are r²SCAN's own gap and band edges above.", "The level (+1/0) isn't settled: at a charge of 0, the search for a trapped electron found only one that has at most a quarter of its orbital on any one atom, and whose depth this method can't give. Such a carrier can still be a small polaron that one atom shares with its neighbours. By r²SCAN or r²SCAN+rVV10, with the self-interaction taken out, most that we examined had over two thirds of their orbital on seven atoms. It isn't known whether the defect can turn negative.", "At a charge of +1, it has 6 O at 2.44 to 2.66 Å, where Ba had 6 O at 2.72 Å.", "By these energies the crystal can't form from O₂ at 1000 K and 1 bar (−1.10 eV for O), so, of the growths that its competing phases allow, the one that needs the least of that gas is taken, whether or not it is the best. These energies put the crystal 3 meV per atom above its competing phases of other formulas, which is within the functional's error, so it is taken as level with them, which narrows the chemical potentials' range or fixes them.", "These further numbers aren't settled. At a charge of 0 the search for a trapped electron found one that is bound by 0.96 eV, but only 24% of it lies on its leading atom. The distortion that traps the electron costs 1.06 eV, so that its light would peak at 1.34 eV.", "These numbers aren't settled, and are only for information. With the Fermi level at the valence-band top, the formation energy came out at 2.66 eV or less at a charge of 0. A bound isn't a run's energy, but that of the next charge with a weakly bound carrier added.", "With the Fermi level less than 0.63 eV above the valence-band top its energy is below zero, so it would form until it had pushed the Fermi level back."]}, "run_times": {"this_property": ["Our DFT code, r²SCAN single point (18 atoms, 48 k-points): 9 s on 4 vCPUs (AMD EPYC).", "Our DFT code, HSE06 single point with band energies (18 atoms, 48 k-points, bands at 1 k-point): 61 s on 16 vCPUs (AMD EPYC).", "Our DFT code, r²SCAN single point with band energies (18 atoms, 75 k-points, bands at 4 k-points): 12 s on 4 vCPUs (AMD EPYC).", "Our DFT code, r²SCAN DFPT Γ-point phonons, permittivity and Born charges with their ground state (18 atoms, 75 k-points, further k-points of its own for the field's response): 55 s on 16 vCPUs (AMD EPYC).", "pydefect, finite-size charge corrections, 15 runs: 2 to 3 s each on 4 vCPUs (AMD EPYC), summing to 39 s.", "Our DFT code, r²SCAN single point, 2 runs (54 atoms, 1 k-point): 23 s and 35 s (charged cell) on 4 vCPUs (Intel Xeon).", "Its runs, timed or not, include those on the perfect crystal, and any on an element, but not those behind its hull of competing phases."]}}